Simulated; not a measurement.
{"formula": "BiGaRh2S6", "space_group": "P2_1/m", "property": "spin–orbit splittings at the band edges", "method": {"name": "r²SCAN with spin–orbit coupling", "program": "dft", "known_error": "In our tests on 11 semiconductors with no atom heavier than tellurium, r²SCAN's split-off energies were typically 5% under the measured ones (in Carrier and Wei, arXiv:cond-mat/0403409), while its gaps are usually too narrow, and its spin splittings have had only one test against measurement (Sakano et al., arXiv:1205.3005)."}, "notes": ["The bands, and so the gap, were made self-consistent with spin–orbit coupling, with no atom moved.", "The crystal has an inversion, which with time reversal keeps every level twofold, so no band's spins are split.", "Coordinates of k are in the reciprocal axes of the conventional cell."], "caution": "The crystal's structure or ground state is in some doubt; see the notes after the results.", "values": {"r²SCAN_gap_without_the_coupling_eV": 0.86, "r²SCAN_gap_with_the_coupling_eV": 0.82, "valence_top_at": "zone-boundary point k = (0.5, 0, 0)", "conduction_bottom_at": "near k = (0.21, 0.31, −0.17)", "valence_spin_splitting_meV": 0, "valence_spin_splitting_coefficient_α_eV_Å": 0, "conduction_spin_splitting_meV": 0, "conduction_spin_splitting_coefficient_α_eV_Å": 0}, "structure": {"cell": {"a": 10.569, "b": 3.668, "c": 11.506, "beta": 116.11}, "sites": [["Bi", "2e", 0.097, 0.25, 0.3704], ["Ga", "2e", 0.6622, 0.25, 0.9172], ["Rh", "2e", 0.2508, 0.25, 0.7552], ["Rh", "2e", 0.4568, 0.25, 0.3543], ["S", "2e", 0.0492, 0.25, 0.7996], ["S", "2e", 0.2504, 0.25, 0.1447], ["S", "2e", 0.457, 0.25, 0.7223], ["S", "2e", 0.6343, 0.25, 0.5693], ["S", "2e", 0.6398, 0.25, 0.1034], ["S", "2e", 0.8554, 0.25, 0.3921]], "relaxed_in": "r²SCAN", "starting_structure": "a calculated one from the Open Quantum Materials Database"}, "ground_state": {"method": "r²SCAN", "program": "dft", "energy_above_hull_meV_per_atom": 3, "magnetic_order": "none"}, "notes_on_the_results": {"notes": ["Without the coupling, neither edge is a threefold level that lies clear of the other bands, so no split-off energy is given.", "The remaining notes are on the crystal's structure and ground state.", "Spin–orbit coupling narrows the gap in r²SCAN little, if at all. In our tests on such compounds of Pb, Bi or Po, that gap was typically 20 to 30% narrower than HSE06's, which may itself be too wide."]}, "run_times": {"this_property": ["r²SCAN+SOC single point with band energies (20 atoms, 40 k-points, with a search for the band edges over many further k-points): 27 s on 16 vCPUs (AMD EPYC)."]}}